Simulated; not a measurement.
{"material": "amorphous Ge₅₀Ga₁₆S₃₄", "family": "infrared chalcogenide glasses", "design": {"base": "Ge", "second": "S", "second_percent": 34, "third": "Ga", "third_percent": 16, "fourth": null, "fourth_percent": 0}, "nominal_atomic_percent": {"Ga": 16.0, "Ge": 50.0, "S": 34.0}, "method": "One cell of this glass, which learned potentials quenched from the melt and DFT then relaxed. One cell's values scatter about the glass's. The melts were cooled under a load, which was chosen to bring six trial glasses near their measured densities. So fast a quench leaves more disorder than a real glass has, and the composition may really crystallise or unmix. VASP then calculated the cells in r²SCAN+rVV10 at one k-point, without spin. A cell counts as relaxed if no force is over 0.15 eV/Å. A learned potential proposes how the ions follow a strain or a field, and directions in which it slides are pinned. That can leave one cell's modulus a fifth too high. The moduli are Voigt's averages, an upper bound. Neighbours are counted within 0.4 Å of the sum of their covalent radii but not across four-membered rings, and their means are over the atoms. The mean bond length averages each kind of bond's median. The formation energy is from the elements' crystals and molecules, whose runs had their own cutoff and k-meshes, with no correction. The electrons' responses are plain r²SCAN's. The spectrum is of independent electrons on a finer mesh, with the empty bands raised by HSE06's shift. Tauc's line is fitted where α is 100,000 to 400,000 per cm. The index is at 1550 nm, from that spectrum alone. The index leaves out the defects' absorption, below the Tauc gap or under 0.25 eV in r²SCAN. A nearly gapless cell's index can be a fifth from the others'.", "check_against_measurements": {"summary": "Against measurements on chalcogenide films and glasses, this method's mean error, and its root-mean-square error in a change, were: density 3% low and 4% (32 cases, and 1 with no value); Young's modulus 14% low and 20% (32 cases); index 7% high and 11% (18 cases); dielectric constant κ 4% high and 24% (8 cases, and 2 with no value); Tauc gap 22% low and 29% (27 cases). Over amorphous materials of all sorts, they were 1% high and 2% for 50 bond lengths, and 1% high and 13% for 53 coordination numbers. Between like materials the Tauc gap did no better than predicting no change. There were too few cases to judge dielectric constant κ. No formation energy or thermal conductivity was compared.", "properties": {"density": {"bar": "met", "least_change_taken_as_resolved": "10%"}, "Young's modulus": {"bar": "missed, with an error in a change of 20%, against a bar of 13% and 44% for predicting no change", "least_change_taken_as_resolved": "22%"}, "refractive index": {"bar": "missed, with an error in a change of 11%, against a bar of 3.5% and 22% for predicting no change", "least_change_taken_as_resolved": "13%"}, "mean bond length": {"bar": "missed, with an error in a change of 2.7% among films, against a bar of 2% and 22% for predicting no change", "least_change_taken_as_resolved": "4%"}, "mean coordination number": {"bar": "missed, with an error in a change of 13% (15% among films), against a bar of 10% and 69% for predicting no change", "least_change_taken_as_resolved": "17%"}}, "failed": {"Tauc gap, between like materials": "an error in a change of 29%, against a bar of 9% and 24% for predicting no change"}}, "doubts": ["Its gap in r²SCAN is under 0.25 eV on the spectrum's finer mesh, and defect levels often inflate such a cell's ε∞, which here is 12.1."], "atoms_in_the_cell": {"Ga": 16, "Ge": 50, "S": 34}, "density_g_per_cm3": 4.3, "youngs_modulus_gpa": 63.41, "mean_coordination": 3.44, "mean_bond_length_angstrom": 2.397, "formation_energy_ev_per_atom": -0.187, "static_dielectric_constant": 18.042, "refractive_index": 3.724, "tauc_gap_ev": 0.784, "bulk_modulus_gpa": 42.973, "shear_modulus_gpa": 25.282, "electronic_dielectric_constant": 12.115, "hse06_gap_between_levels_at_gamma_ev": 0.71, "failures": [], "structure_from_the_learned_potential": {"cubic_cell_side_angstrom": 13.199, "positions_angstrom": {"Ga": [[11.925, 1.748, 1.67], [2.725, 9.732, 9.84], [2.133, 2.689, 13.142], [1.807, 12.674, 11.863], [2.421, 6.127, 0.846], [6.4, 10.164, 4.878], [9.711, 12.649, 8.564], [1.179, 4.537, 7.324], [12.334, 0.024, 4.561], [2.365, 0.936, 3.606], [10.915, 5.328, 6.427], [9.591, 3.943, 3.525], [5.447, 4.661, 12.457], [12.03, 5.964, 2.936], [6.393, 3.833, 8.684], [5.519, 2.091, 1.495]], "Ge": [[4.693, 11.335, 7.857], [0.788, 6.424, 9.842], [10.691, 10.416, 8.721], [0.342, 9.359, 1.896], [5.421, 0.946, 5.481], [12.239, 10.725, 10.566], [9.147, 1.314, 6.999], [8.606, 4.863, 9.045], [6.743, 1.708, 7.429], [4.724, 11.807, 5.443], [10.977, 11.13, 12.63], [1.716, 7.301, 4.907], [7.875, 12.21, 10.136], [9.609, 7.347, 5.899], [4.66, 5.132, 7.54], [5.765, 7.362, 7.513], [10.021, 0.597, 4.781], [11.284, 8.838, 0.286], [5.005, 1.042, 11.103], [10.965, 9.294, 5.099], [3.746, 9.223, 0.181], [5.943, 13.161, 9.027], [2.73, 10.068, 2.434], [12.378, 4.573, 11.011], [9.33, 3.421, 12.997], [5.673, 7.893, 5.107], [8.751, 11.11, 2.058], [12.964, 3.412, 0.057], [7.651, 7.595, 12.721], [10.137, 3.459, 7.776], [9.178, 8.662, 9.597], [5.066, 9.171, 9.051], [11.311, 0.783, 9.972], [1.523, 10.379, 6.405], [4.19, 4.42, 5.056], [12.09, 2.939, 9.166], [12.294, 10.327, 6.883], [8.256, 7.061, 1.941], [9.891, 7.5, 11.69], [2.572, 11.684, 4.335], [5.06, 12.254, 2.454], [3.672, 7.967, 3.589], [9.931, 5.097, 11.165], [7.725, 6.698, 4.388], [12.765, 8.058, 3.854], [8.836, 12.572, 12.501], [12.265, 12.606, 0.993], [9.49, 11.336, 4.478], [7.141, 9.891, 10.302], [8.253, 7.09, 7.958]], "S": [[3.456, 2.09, 5.479], [1.634, 8.07, 0.059], [8.064, 10.928, 6.183], [0.492, 2.452, 7.68], [12.828, 6.209, 7.693], [10.176, 1.328, 11.91], [12.578, 12.59, 6.697], [3.135, 4.699, 12.387], [2.745, 1.503, 11.215], [0.569, 9.019, 10.21], [1.322, 12.788, 0.818], [5.975, 6.635, 11.572], [2.45, 8.322, 6.794], [2.42, 11.512, 8.257], [2.809, 4.951, 8.86], [7.684, 4.425, 4.576], [6.56, 10.425, 2.528], [0.513, 4.976, 1.617], [3.293, 2.428, 1.958], [0.13, 12.72, 10.259], [1.847, 4.995, 5.159], [4.223, 6.36, 2.131], [7.038, 9.75, 12.577], [11.663, 4.275, 4.467], [12.251, 11.476, 2.97], [6.084, 3.036, 10.908], [9.692, 8.874, 2.043], [6.624, 3.997, 1.056], [3.352, 11.016, 11.674], [0.243, 1.779, 3.629], [9.721, 1.808, 2.691], [5.671, 0.345, 13.197], [6.425, 0.957, 3.326], [9.974, 5.447, 1.714]]}}, "structure_relaxed_by_dft": {"cubic_cell_side_angstrom": 13.112, "positions_angstrom": {"Ga": [[11.846, 1.763, 1.632], [2.731, 9.682, 9.861], [2.131, 2.71, 13.058], [1.812, 12.638, 11.795], [2.388, 6.12, 0.827], [6.375, 10.144, 4.843], [9.625, 12.556, 8.456], [1.114, 4.454, 7.192], [12.269, 0.031, 4.507], [2.38, 0.896, 3.558], [10.866, 5.304, 6.347], [9.461, 3.859, 3.497], [5.409, 4.726, 12.429], [11.868, 5.847, 2.881], [6.407, 3.816, 8.677], [5.494, 2.212, 1.611]], "Ge": [[4.652, 11.273, 7.889], [0.961, 6.286, 9.737], [10.687, 10.375, 8.668], [0.33, 9.224, 1.855], [5.366, 0.946, 5.502], [12.214, 10.669, 10.523], [9.1, 1.293, 6.885], [8.592, 4.844, 8.99], [6.727, 1.704, 7.415], [4.701, 11.719, 5.512], [10.897, 11.13, 12.541], [1.655, 7.223, 4.879], [7.873, 12.184, 10.103], [9.523, 7.288, 5.842], [4.644, 5.053, 7.517], [5.711, 7.32, 7.534], [9.963, 0.537, 4.69], [11.163, 8.876, 0.321], [5.001, 1.052, 11.088], [10.866, 9.22, 5.018], [3.796, 9.18, 0.175], [5.915, 13.085, 9.019], [2.721, 10.046, 2.428], [12.386, 4.542, 10.872], [8.796, 3.211, 12.522], [5.616, 7.866, 5.113], [8.652, 11.015, 2.053], [12.883, 3.371, 13.106], [7.658, 7.583, 12.647], [10.075, 3.454, 7.669], [9.204, 8.594, 9.523], [5.067, 9.133, 9.063], [11.175, 0.809, 9.877], [1.506, 10.223, 6.427], [4.2, 4.43, 4.987], [12.015, 2.907, 9.051], [12.192, 10.256, 6.761], [8.154, 6.944, 1.929], [9.902, 7.425, 11.638], [2.538, 11.564, 4.399], [4.927, 12.222, 2.25], [3.603, 7.946, 3.606], [9.932, 5.014, 11.085], [7.636, 6.631, 4.368], [12.615, 7.934, 3.804], [8.732, 12.497, 12.5], [12.191, 12.551, 0.999], [9.376, 11.195, 4.472], [7.177, 9.842, 10.232], [8.203, 7.051, 7.916]], "S": [[3.423, 2.092, 5.44], [1.665, 8.09, 0.012], [8.013, 10.834, 6.266], [0.418, 2.356, 7.485], [12.744, 6.18, 7.639], [10.167, 1.353, 11.885], [12.599, 12.503, 6.633], [3.11, 4.733, 12.24], [2.759, 1.554, 11.117], [0.572, 8.977, 10.169], [1.349, 12.725, 0.844], [6.093, 6.589, 11.382], [2.418, 8.172, 6.803], [2.374, 11.412, 8.248], [2.774, 4.647, 8.773], [7.586, 4.353, 4.642], [6.401, 10.38, 2.461], [0.451, 5.009, 1.51], [3.253, 2.485, 1.98], [0.132, 12.688, 10.207], [1.819, 4.923, 5.033], [4.183, 6.359, 2.126], [7.042, 9.752, 12.508], [11.563, 4.159, 4.422], [12.146, 11.33, 2.922], [6.189, 3.029, 10.958], [9.61, 8.757, 2.101], [6.461, 4.188, 1.231], [3.425, 11.038, 11.632], [0.269, 1.771, 3.562], [9.613, 1.745, 2.578], [5.772, 0.432, 0.1], [6.354, 0.906, 3.336], [9.855, 5.325, 1.672]]}}, "run_times": ["melt and quench on a learned NEP in LAMMPS, and an anneal on PET-MAD-S 1.6, 6 runs (100 atoms): 838 to 1,023 s each on 4 vCPUs (Intel Xeon).", "r²SCAN+rVV10 relaxation in VASP, 6 runs (100 atoms): 301 to 524 s each on 16 vCPUs (AMD EPYC, Intel Xeon).", "r²SCAN response to a field in VASP, 4 runs (100 atoms): 944 to 2,172 s each on 16 vCPUs (AMD EPYC, Intel Xeon).", "r²SCAN+rVV10 force constants in VASP, 4 runs (100 atoms): 378 to 482 s each on 16 vCPUs (AMD EPYC, Intel Xeon).", "r²SCAN+rVV10 elastic constants in VASP, 6 runs (100 atoms): 558 to 1,674 s each on 16 vCPUs (AMD EPYC, Intel Xeon).", "HSE06 levels in VASP, 4 runs (100 atoms): 117 to 284 s each on 16 vCPUs (AMD EPYC, Intel Xeon).", "r²SCAN optical spectrum in VASP, 4 runs (100 atoms): 330 to 769 s each on 16 vCPUs (AMD EPYC, Intel Xeon)."]}